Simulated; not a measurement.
{"formula": "Ba2CaGa2O6", "space_group": "I4/mmm", "property": "orbital make-up of the electronic states", "method": {"name": "r²SCAN, with Löwdin's projections of the states", "program": "our DFT code", "known_error": "In our tests on 61 crystals, our DFT code and VASP agreed within 0.05 eV on a centre and 1 point on a share nine times in ten, but another choice of orbitals often changes a share by 10 to 60% of itself, and typically moves a centre by 0.1 eV, or by 0.3 for an early metal's d and 0.7 for a metal's p."}, "notes": ["Our DFT code projects the states on free atoms' orbitals, made orthogonal by Löwdin's method, and our own script averages over energy, so counts and shares are approximate.", "A shell's centre is the mean energy of the middle 80% of its filled states, over all its element's atoms, and its marks are the means around their 10% and 90% points. Its count includes its share of the bonds, so a formally empty shell has one too.", "What a shell has below the lowest energy that is counted, as in the 2s bands of N, O and F, is left out, so its count can be short.", "Energies are from the valence-band top, and states are counted down to −12 eV, or −17 for Ba 5p and Ga 4s. A shell may have gaps between its marks, so its centre is a mean and needn't be a level. Weight in a distant band can pull a mark far out, and the centre too.", "The shares of the highest filled and the lowest empty state are means over any states that are degenerate with them. Those within 0.3 eV can differ, since a flatter band nearby can outweigh that state.", "The rest of the states lies in shells that aren't named, such as most elements' outer s, or in no orbital, as between the atoms. Most metals' empty p shells aren't projected on, so their neighbours' counts and shares take in part of that weight.", "The empty d shells of Ba and Ca are projected on for the shares, and not for the counts.", "The d shells of Ba and Ca are wide enough to take in part of the neighbours' states, so their weight in the filled states can be too high.", "These states are calculated without spin–orbit coupling, which would split Ba 5p.", "The remaining notes are on the crystal's structure and ground state.", "The gap in r²SCAN is typically 20 to 30% too narrow, by our tests."], "structure": {"cell": {"a": 3.892, "c": 20.43}, "sites": [["Ba", "4e", 0, 0, 0.1782], ["Ca", "2a", 0, 0, 0], ["Ga", "4e", 0, 0, 0.4062], ["O", "4e", 0, 0, 0.3133], ["O", "8g", 0, 0.5, 0.0748]], "relaxed_in": "r²SCAN", "starting_structure": "a calculated one from the Open Quantum Materials Database"}, "values": {"filled_shells": {"Ba 5p": {"electrons_per_atom": 5.8, "centre_eV": -10.98, "lower_mark_eV": -11.4, "upper_mark_eV": -9.7}, "Ga 4s": {"electrons_per_atom": 0.5, "centre_eV": -6.02, "lower_mark_eV": -7.3, "upper_mark_eV": -4.2}, "Ga 4p": {"electrons_per_atom": 0.8, "centre_eV": -3.62, "lower_mark_eV": -6.8, "upper_mark_eV": -2.0}, "O 2p": {"electrons_per_atom": 5.2, "centre_eV": -2.05, "lower_mark_eV": -4.7, "upper_mark_eV": -0.8}}, "shares_within_0.3_eV_of_the_valence_band_top_percent": {"O 2p": 96, "Ca 3d": 2, "Ba 5d": 1, "the rest": 1}, "shares_within_0.3_eV_of_the_conduction_band_bottom_percent": {"Ga 4s": 34, "O 2p": 16, "Ga 4p": 14, "Ca 3d": 4, "Ba 5d": 1, "the rest": 30}, "shares_of_the_highest_filled_state_percent": {"O 2p": 99, "Ba 5d": 1, "the rest": 1}, "shares_of_the_lowest_empty_state_percent": {"Ga 4s": 35, "Ga 4p": 13, "O 2p": 11, "Ca 3d": 4, "the rest": 37}}, "ground_state": {"method": "r²SCAN", "program": "our DFT code", "energy_above_hull_meV_per_atom": 65, "magnetic_order": "none"}, "notes_on_the_results": {"notes": ["The highest energy at which Ba 5p holds most of the states is −10.64 eV, and the next band begins 2.95 eV above that."]}, "run_times": {"this_property": ["Our DFT code, r²SCAN single point with density of states, 2 runs (11 atoms, 7×7×7 k-mesh, 15×15×15 k-mesh for the density of states): 17 to 19 s each on 16 vCPUs (AMD EPYC).", "Of these, the runs added for the analysis of the shells (methods run: r²SCAN) used 4.5 vCPU-minutes.", "Of these, the runs added for the analysis of the band edges (methods run: r²SCAN) used 5.1 vCPU-minutes.", "A calculation may also rest on runs that weren't added for it."]}}